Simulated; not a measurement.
{"formula": "Mg4Au5Ga", "space_group": "P4/mmm", "property": "Mössbauer parameters", "of": {"nucleus": "197Au"}, "method": {"name": "r²SCAN", "program": "dft", "known_error": "Those of linear gold(I) were 11 to 38% too small, and those of square-planar gold(III) up to 1.9 mm/s off, most of all where the measured one is near zero."}, "notes": ["Spin–orbit coupling is left out, which can move the gradients at and beside Au. In our tests it moved some heavy elements' by next to nothing, and Bi's in Bi₂Se₃ by over half.", "The line was fitted to shifts from −1.47 to +2.45 mm/s, so one outside that range may be further off."], "caution": "Some of these results are doubtful; see the notes after them.", "values": {"sites": {"Au1": {"isomer_shift_mm_per_s": null, "quadrupole_splitting_mm_per_s": -0.23, "Vzz_1e21_V_per_m2": -2.17, "asymmetry": 0, "Vzz_axis": "along c"}, "Au2": {"isomer_shift_mm_per_s": null, "quadrupole_splitting_mm_per_s": -0.28, "Vzz_1e21_V_per_m2": -2.6, "asymmetry": 0, "Vzz_axis": "along c (towards a neighbouring Au)"}, "Au3": {"isomer_shift_mm_per_s": null, "quadrupole_splitting_mm_per_s": -0.61, "Vzz_1e21_V_per_m2": -5.72, "asymmetry": 0, "Vzz_axis": "along c (towards a neighbouring Au)"}}}, "structure": {"cell": {"a": 3.312, "c": 15.879}, "sites": [["Mg", "2g", 0, 0, 0.1012], ["Mg", "2g", 0, 0, 0.3026], ["Au", "1c", 0.5, 0.5, 0], ["Au", "2h", 0.5, 0.5, 0.2021], ["Au", "2h", 0.5, 0.5, 0.4018], ["Ga", "1b", 0, 0, 0.5]], "relaxed_in": "r²SCAN", "starting_structure": "a calculated one from the Alexandria database"}, "ground_state": {"method": "r²SCAN", "program": "dft", "energy_above_hull_meV_per_atom": 38, "magnetic_order": "none"}, "notes_on_the_results": {"notes": ["The parameters are for atoms at rest. Velocities are for the γ ray of 77.3 keV. The splitting has the sign of eQVzz, for the ground level's tabulated quadrupole moment Q of +547 mb (Stone, IAEA, INDC(NDS)-0833, 2021). A site's number counts its element's sites in the structure's order.", "At Au1 the isomer shift comes out as +4.15 mm/s.", "At Au1, a coarser mesh of k-points changes the quadrupole splitting by 0.03 mm/s.", "At Au2 the isomer shift comes out as +4.15 mm/s.", "At Au2, a coarser mesh of k-points changes the quadrupole splitting by 0.02 mm/s.", "At Au3 the isomer shift comes out as +3.64 mm/s.", "By Löwdin's projections in the DFT code, Au1's d orbitals hold 9.83 electrons, and dxy + dx²−y² − (dxz + dyz)/2 − dz² is 0.00, with z along the axis of Vzz; Au2's d orbitals hold 9.83 electrons, and dxy + dx²−y² − (dxz + dyz)/2 − dz² is 0.00, with z along the axis of Vzz; Au3's d orbitals hold 9.73 electrons, and dxy + dx²−y² − (dxz + dyz)/2 − dz² is −0.01, with z along the axis of Vzz. These counts move charge from anions to cations, so they compare only between sites with like neighbours, and to about 0.03 electron. A positive imbalance makes Vzz more positive, but uneven p orbitals, which aren't counted, often outweigh it.", "The isomer shift is against a source in Pt, from the density at the nucleus by a straight line that is fitted to the measured shifts of 12 sites. It misses those by nearly a fifth of their range, so the shift isn't given as a value."]}, "run_times": {"this_property": ["r²SCAN single point with electric field gradients (10 atoms, 2,352 k-points): 2.1 min on 4 vCPUs (Intel Xeon).", "r²SCAN single point with electric field gradients on a coarser k-mesh as a check (10 atoms, 1,176 k-points): 26 s on 4 vCPUs (Intel Xeon).", "r²SCAN single point (10 atoms, 484 k-points): 22 s on 4 vCPUs (AMD EPYC).", "Together these used 12 vCPU-minutes."]}}